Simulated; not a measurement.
{"film": "amorphous In–Zn oxide (In:Zn = 1:3)", "defect": "an oxygen vacancy", "method": "Plane-wave PAW DFT in VASP 6.6.1, with the potentials In_d, Ga_d_GW, Zn, O and H, at 450 eV, in a periodic amorphous cell of about 72 metal atoms, made self-consistent at the one k-point (¼, ¼, ¼). Each run begins with a rough one in PBEsol, which in a charged cell gives a BRMIX warning, as it starts from neutral atoms. Every run is a single point at a structure that r²SCAN relaxed in our DFT code, in a cell that a learned potential had quenched. A defect's structure is a minimum from a search about one site. It needn't be the lowest there, nor its charge the stable one. The cell has one defect for about 100 O, and a uniform background cancels any charge. Its O are matched to the perfect film's by the least movement, which also names any vacant site, and a distance from the defect is from the nearest of that site and its H. r²SCAN and LAK are meta-GGAs, and HSE06 is a screened hybrid. A shift is a core electron's binding energy, as XPS sees it, less its element's mean in the perfect cell. An initial-state shift has no hole, and is that of the depth of r²SCAN's 1s level, for the metals too. A shift with the hole comes from the cost in total energy of taking an electron from one atom's O 1s, In 3d, Ga 2p or Zn 2p shell and out of the cell, while the valence electrons relax, without spin, and the atoms and the other core electrons are held. That cost less the 1s level's depth is set against its mean over eight O, or two atoms of that metal, drawn at random from the perfect cell, and the difference is added to the initial-state shift. A defect's cell is aligned with the perfect one on the levels of the half of the atoms that lie furthest from the defect. The atoms described are any hydroxyl's O, the nearest metal to any H on metal and, where electrons are trapped, the nearby metal or pair of metals whose spheres gain most s electrons in r²SCAN. Beside an H, those must also match the metals that hold the electrons in our DFT code. If that leaves no O or no metal, the most changed one is added, which is that within 4 Å whose 1s level the defect moves most, up or down. In, Ga and Zn count as bonded to O within 2.65, 2.35 and 2.5 Å, and to H within 2.45, 2.2 and 2.25, and H to O within 1.3.", "film's_making": "The film is modelled by 7 cubic, periodic and stoichiometric cells of 153 atoms, with no surface and no hydrogen of their own. A learned potential cooled each from a melt, at 30 K/ps from 1,900 to 700 K, at no pressure. Most compositions were cooled more slowly, but those like this one then tend to crystallise. 3 more of this film's cells were dropped for beginning to crystallise. r²SCAN relaxed the cells to zero pressure, though a cube keeps a shear stress of about 1 GPa, and aged them: it put a vacancy (neutral, and +2) or a proton at each O, or a hydride beside each metal atom, relaxed, undid that and relaxed again, and kept any form that was over 0.04 eV lower with no O–O or metal–metal bond. A wider search can still find lower ones. A sputtered or ALD film isn't made so, and its structure may differ.", "known_errors": "An initial-state shift can have the wrong sign beside a defect: in our first 450 or so defects, r²SCAN's hole added 0.4 to 1.0 eV at a hydroxyl, and took 0.3 to 1.0 eV from a metal with trapped electrons, 0.2 ± 0.1 from a hydride's metal and 0.1 ± 0.2 from an O beside a vacancy. Beside a charged defect that was alone, with no free carriers, the shifts would be roughly 0.2 eV higher for each positive charge and lower for each negative one, which can be 100% of them, and that isn't added. The few drawn atoms leave the zero of the shifts with a hole unsure by about 0.04 eV, or 8% of a shift of 0.5 eV. In five defects' cells, a cutoff of 600 eV or four k-points moved r²SCAN's shifts by at most 0.01 eV, or 2% of their mean size. Between gases, such shifts were within about 5% of those of PySCF with all electrons, though each metal had only two or three gases. No larger cell was tried, and no second code has repeated a film.", "lab_check": "Against hydroxyls' measured O 1s shifts in eight crystalline hydroxides and oxyhydroxides, r²SCAN's were 14% (0.16 eV) off on average, mostly too small, which passes our bar of 25%. LAK's and HSE06's were 12% off. In amorphous InGaZnO₄, ZnGa₂O₄ and ZnAl₂O₄, seven separations of O 1s from a metal's line, less the same in that metal's own oxide, were 92% (0.23 eV) off in r²SCAN, which misses that bar, though the sources themselves scatter by 0.1 to 0.3 eV. The shifts of metal–metal bonds in GaSe and InSe had the right sign and were 33% too small, but are too few for a test. No shift at a vacancy or a hydride was checked.", "series": "XPS shifts: oxygen vacancies in amorphous In–Zn oxide (In:Zn = 1:3)", "cell": {"name": "cell 7, site 83", "atoms_with_no_defect": "In18 Zn54 O81", "side_Å": 12.42, "film's_density_g/cm³": 6.03}, "charge": "+2", "metals_about_the_vacant_site_in_the_perfect_film": "InZn3", "atoms_within_4_Å_of_the_defect_or_described_below,_by_their_numbers_in_this_cell,_xyz_in_Å": "the vacant site: 0.00 0.00 0.00; Zn 33: 1.84 1.18 0.89; In 0: -2.29 0.33 0.59; Zn 66: 0.83 1.05 -2.13; O 138: -2.20 -1.23 -0.76; Zn 55: -0.66 -1.92 -1.73; O 77: 2.13 1.53 -0.86; Zn 37: 1.68 -2.10 1.02; O 76: -1.68 2.32 0.50; O 86: 0.29 -0.64 -2.85; O 135: 0.51 -2.90 -0.45; O 145: 2.37 -0.35 1.90; O 93: -1.69 0.33 2.55; O 129: -0.86 1.88 -2.58; O 103: 1.19 2.12 2.43; O 101: 0.42 -2.33 2.56; Zn 23: -0.74 2.30 2.62; Zn 41: -1.91 2.89 -1.33; Zn 46: -1.51 0.23 -3.49; Zn 21: -1.05 -1.14 3.62", "atoms": [{"line": "O 1s of atom 77", "is": "the most changed O within 4 Å", "neighbours_(and_how_many_O_each_metal_has)": "Zn at 1.81 Å (3 O), Zn at 1.88 Å (4 O), Zn at 2.06 Å (4 O), Zn at 2.07 Å (4 O)", "from_the_defect_Å": 2.76, "in_the_perfect_film": "Zn at 1.91 Å (4 O), Zn at 1.93 Å (4 O), Zn at 1.98 Å (4 O), Zn at 1.99 Å (4 O)", "moved_from_there_Å": 0.12, "initial-state_shift_in_r²SCAN_eV": 0.52, "of_which_the_change_from_the_perfect_film_eV": 0.73, "shift_with_the_hole_eV": {"r²SCAN": 0.71, "LAK": 0.71, "HSE06": 0.71}}, {"line": "Zn 2p of atom 33", "is": "the most changed metal within 4 Å", "neighbours": "O at 1.81, 1.90 and 1.92 Å; nearest metal Zn at 2.76 Å", "from_the_defect_Å": 2.36, "in_the_perfect_film": "O at 1.91, 1.95, 1.97 and 1.97 Å; nearest metal Zn at 2.74 Å", "moved_from_there_Å": 0.46, "initial-state_shift_in_r²SCAN_eV": 1.07, "of_which_the_change_from_the_perfect_film_eV": 1.35, "shift_with_the_hole_eV": {"r²SCAN": 0.94, "LAK": 0.86, "HSE06": 1.02}}], "other_atoms_within_4_Å": {"columns": "the atom (and its neighbours), its distance from the defect in Å, its initial-state shift in r²SCAN, and the change in that from the perfect film, in eV", "rows": ["In 0 (4 O, was 5 O) 2.39 0.38 0.71", "Zn 66 (4 O) 2.52 0.17 0.37", "O 138 (In2Zn2) 2.63 0.40 0.56", "Zn 55 (4 O) 2.67 0.53 0.56", "Zn 37 (4 O) 2.87 0.63 0.23", "O 76 (InZn3) 2.90 0.31 0.56", "O 86 (InZn3) 2.93 0.44 0.30", "O 135 (Zn4) 2.98 0.65 0.15", "O 145 (InZn3) 3.05 0.32 0.34", "O 93 (InZn3) 3.08 0.76 0.31", "O 129 (InZn3) 3.30 -0.11 -0.06", "O 103 (Zn4) 3.44 0.89 0.29", "O 101 (InZn3) 3.49 0.41 0.11", "Zn 23 (5 O) 3.57 0.40 0.04", "Zn 41 (4 O) 3.71 -0.20 0.12", "Zn 46 (4 O) 3.81 0.13 0.14", "Zn 21 (4 O) 3.94 0.71 0.18"]}, "initial-state_shifts_in_r²SCAN_of_the_cell's_80_O": {"mean_change_from_the_perfect_film_of_the_10_within_4_Å_eV": 0.33, "greatest_eV": {"here": 0.89, "at_the_same_sites_in_the_perfect_film": 0.6}, "number_over_+0.8_eV": {"here": 1, "at_the_same_sites_in_the_perfect_film": 0}}, "rough_addition_to_the_shifts_beside_the_defect_if_it_were_alone,_with_no_background_or_free_carriers,_as_a_point_charge_in_the_film's_calculated_static_permittivity_eV": 0.4, "mean_seconds_for_one_hole_on_16_vCPUs,_with_the_last_two_starting_from_r²SCAN's_orbitals": {"the start in PBEsol": 186, "r²SCAN": 296, "LAK": 508, "HSE06": 1866}, "run_times": ["r²SCAN ground state, with core levels and field gradients, in VASP, 2 runs (152 to 153 atoms): 355 to 727 s each on 16 vCPUs (Intel Xeon).", "single points with a core hole in r²SCAN, then LAK, then HSE06, in VASP, 2 runs (152 atoms): 2,290 to 3,423 s each on 16 vCPUs (AMD EPYC, Intel Xeon).", "LAK ground state, with core levels and field gradients, in VASP (152 atoms): 395 s on 16 vCPUs (Intel Xeon).", "HSE06 ground state, with core levels and field gradients, in VASP (152 atoms): 2,368 s on 16 vCPUs (AMD EPYC)."]}